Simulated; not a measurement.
{"formula": "Ag2TcCl6", "space_group": "R-3", "property": "band gap", "method": {"name": "HSE06, without phonons or spin–orbit coupling", "program": "dft", "known_error": "In our one test on a magnet of a 4d or 5d metal HSE06's gap was about 2 eV wider than the measured one, and in 44 magnetic insulators of 3d metals it missed by 0.7 eV on average."}, "notes": ["Whether the gap is direct is judged in the zone of the magnetic cell, which is twice as large as the crystal's primitive cell and folds its bands.", "Excitations within a partly filled d shell can absorb light far below this gap.", "The remaining notes are on the crystal's structure and ground state.", "r²SCAN+rVV10 can choose the wrong magnetic order, or give one to a crystal that really has none."], "caution": "The crystal's structure or ground state is in some doubt; see the notes after the results.", "values": {"band_gap_eV": 2.62, "gap_type": "indirect", "least_direct_gap_eV": 2.69}, "structure": {"cell": {"a": 6.478, "c": 16.683}, "sites": [["Ag", "6c", 0, 0, 0.231], ["Tc", "3a", 0, 0, 0], ["Cl", "18f", 0.0508, 0.3197, 0.0816]], "relaxed_in": "r²SCAN+rVV10", "starting_structure": "a calculated one, made by putting other elements into a structure from the Materials Project or the Crystallography Open Database and relaxing it with the learned potential PET-OMat"}, "ground_state": {"method": "r²SCAN+rVV10", "program": "dft", "energy_above_hull_meV_per_atom": 0, "band_gap_eV": 1.5, "magnetic_order": "antiferromagnetic"}, "notes_on_the_results": {"notes": ["The remaining notes are on the crystal's structure and ground state.", "The crystal's relaxation moved far from the starting structure.", "In its magnetic order, a distortion strains the crystal by up to 0.2% and shifts atoms by up to 0.01 Å, which is averaged out in the structure that is given."]}, "run_times": {"this_property": ["HSE06 single point with band energies (18 atoms, 18 k-points, bands at 8 k-points, spin-polarised): 87 s on 16 vCPUs (Intel Xeon)."]}}